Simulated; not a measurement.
{"formula": "Mg2Al2Te2S3", "space_group": "P-3m1", "property": "Seebeck coefficient against doping and temperature", "of": {"carriers": "electrons"}, "method": {"name": "Boltzmann equation at a constant relaxation time, on r²SCAN's bands with spin–orbit coupling and without rVV10", "program": "The DFT code and BoltzTraP2 26.3.1", "known_error": "In our only tests with gaps over 1 eV in r²SCAN, on three oxides and TiCoSb, whose gaps reach 2.2 eV, it fell short of all 14 measured coefficients, typically by a third. Our checks add no k-points between the lines that a note describes, so a value can occasionally be off by several times what they show, above all where many bands cross near an edge, as in a supercell."}, "notes": ["Each mass is that of one parabolic band with as many electrons and the same conductivity or Seebeck coefficient.", "The values without an axis are for grains of all orientations side by side.", "While one sign of carrier conducts, the coefficient depends on how the relaxation time changes with energy, and not on its length. The second set of values has scattering in proportion to the density of states, which in doped crystals missed measurements by more, nearly always falling short, and sometimes had the wrong sign.", "Doping only moves the Fermi level in the static crystal's bands, which is crude at 10²¹ per cm³. Phonon drag and polarons are left out, and whether the crystal can be so doped or so heated isn't calculated.", "The remaining notes are on the crystal's structure and ground state.", "The gap in r²SCAN+rVV10 is typically 20 to 30% too narrow, by our tests.", "With spin–orbit coupling a gap in r²SCAN+rVV10 is usually too narrow, so it needn't be nearer the real one than the gap without."], "caution": "Some of these results are doubtful; see the notes after them.", "structure": {"cell": {"a": 3.939, "c": 16.065}, "sites": [["Mg", "2d", "1/3", "2/3", 0.0915], ["Al", "2d", "1/3", "2/3", 0.6945], ["Te", "2d", "1/3", "2/3", 0.3868], ["S", "1a", 0, 0, 0], ["S", "2d", "1/3", "2/3", 0.8296]], "relaxed_in": "r²SCAN+rVV10", "starting_structure": "a calculated one, made by putting other elements into a structure from the Materials Project or the Crystallography Open Database and relaxing it with the learned potential PET-OMat"}, "values": {"net_doping_per_cm3": [1e+18, 1e+19, 1e+20, 1e+21], "seebeck_coefficient_microvolt_per_K": {"300 K": [-501, -307, -140, -37], "600 K": [-602, -405, -216, -74], "900 K": [-659, -461, -268, -109]}, "seebeck_coefficient_with_scattering_by_density_of_states_microvolt_per_K": {"300 K": [-432, -239, -90, -13], "600 K": [-541, -344, -165, -32], "900 K": [-599, -401, -211, -55]}, "seebeck_coefficient_by_axis_microvolt_per_K": {"a": {"300 K": [-508, -314, -145, -36], "600 K": [-606, -409, -219, -72], "900 K": [-661, -463, -269, -107]}, "c": {"300 K": [-444, -247, -62, -50], "600 K": [-535, -338, -158, -106], "900 K": [-625, -429, -248, -152]}}, "conductivity_over_relaxation_time_1e18_per_ohm_m_s": {"300 K": [0.071, 0.71, 6.6, 54], "600 K": [0.064, 0.64, 6.2, 53], "900 K": [0.059, 0.59, 5.8, 52]}, "conductivity_over_relaxation_time_by_axis_1e18_per_ohm_m_s": {"a": {"300 K": [0.095, 0.95, 9.2, 78], "600 K": [0.09, 0.89, 8.8, 76], "900 K": [0.085, 0.85, 8.3, 74]}, "c": {"300 K": [0.023, 0.22, 1.3, 6.2], "600 K": [0.012, 0.12, 0.91, 6.3], "900 K": [0.0089, 0.087, 0.78, 6.8]}}, "fermi_level_above_the_conduction_band_bottom_eV": {"300 K": [-0.08, -0.02, 0.06, 0.29], "600 K": [-0.23, -0.11, 0.03, 0.28], "900 K": [-0.4, -0.22, -0.03, 0.26]}, "conductivity_mass_in_electron_masses": {"300 K": [0.4, 0.4, 0.43, 0.52], "600 K": [0.44, 0.44, 0.46, 0.53], "900 K": [0.47, 0.48, 0.48, 0.55]}, "seebeck_mass_in_electron_masses": {"300 K": [1.1, 1.1, 1.2, 1.2], "600 K": [1.2, 1.2, 1.2, 1.3], "900 K": [1.2, 1.2, 1.2, 1.3]}, "highest_power_factor_over_relaxation_time_1e10_W_per_m_K2_s": {"300 K": 13, "600 K": 33, "900 K": 61}, "doping_at_that_power_factor_per_cm3": {"300 K": 1e+20, "600 K": 3e+20, "900 K": 1e+21}, "seebeck_coefficient_at_that_power_factor_microvolt_per_K": {"300 K": -128, "600 K": -140, "900 K": -109}, "gap_of_these_bands_eV": 2.38}, "ground_state": {"method": "r²SCAN+rVV10", "program": "dft", "energy_above_hull_meV_per_atom": 34, "magnetic_order": "none"}, "notes_on_the_results": {"notes": ["The bands have a gap of 2.38 eV, against a gap of 2.63 eV without spin–orbit coupling.", "The sums count the calculated bands' states within 1.2 eV of the band edges, with BoltzTraP2's limit on the Fermi function's argument (fd._FD_XMAX) set to 60. For the second set, our script finds the mean squared velocity at each energy in bins of 0.005 meV, on up to eight randomly shifted k-meshes.", "BoltzTraP2 interpolated the bands from 1,462 k-points that symmetry leaves distinct, and misses further points near the edges by about 1 meV. The crystal's lattice planes lie up to 16.1 Å apart, so each k-point near a band edge was put on a line of 16 across the zone, at right angles to those planes. As a check, the sums were repeated with lines of half as many, and with a Fourier series that is smoother from one line to the next, each time with other random shifts. That changes the given tables of Seebeck coefficients and conductivities by 1% or less, with a coefficient's size taken as at least 86 μV/K and at most 500.", "The highest power factor is sought among the dopings of 10¹⁷ to 10²¹ per cm³ that give the coefficient the carriers' own sign, and leave the Fermi level within 0.5 eV of the gap. At 900 K it is still rising at one of those limits."]}, "run_times": {"this_property": ["r²SCAN single point, 2 runs (9 atoms): 9 s (72 k-points) and 11 s (225 k-points) on 4 vCPUs (Intel Xeon Platinum 8488C).", "r²SCAN single point with band energies, 2 runs (9 atoms, 72 k-points): 5 s (bands at 9 k-points) and 6 s (bands at 56 k-points) on 4 vCPUs (AMD EPYC 9R45).", "r²SCAN+SOC single point with band energies, 3 runs (9 atoms, 72 k-points): from 6 s (bands at 27 k-points) to 16 s (bands at 148 k-points) on 16 vCPUs (AMD EPYC), summing to 36 s.", "r²SCAN+SOC single point with band energies, 5 runs (9 atoms, 72 k-points): from 18 s (bands at 246 k-points) to 56 s (bands at 247 k-points) on 16 vCPUs, summing to 3.1 min.", "BoltzTraP2, band interpolation and Boltzmann transport, 3 runs (9 atoms, 13 bands): from 17 s (738 irreducible k-points) to 46 s (1,462 irreducible k-points) on 4 vCPUs (Intel Xeon), summing to 1.7 min.", "Together these used 68 vCPU-minutes."]}}